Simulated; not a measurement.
{"formula": "Sc3RhGa5", "space_group": "P-62m", "property": "relaxed structure and formation energy", "method": {"name": "r²SCAN", "program": "dft", "known_error": "On alloys and other crystals with few anions or none in our tests, it missed measured formation enthalpies by 0.05 eV per atom and volumes by 1.5% on average. Its competing phases and elements may have used any of our builds. Put on one zero, their energies agreed within 0.13 meV per atom in nine of ten, but about one magnetic run in fifty ended in another state."}, "notes": ["A learned potential took the relaxation's first steps, and DFT finished it. No distortion of lower symmetry was looked for, except any that an order of spins or orbitals brings, so the crystal may be unstable against one.", "The hull is built from a list of measured and predicted phases of these elements, in the same method. Most of those were relaxed by a learned potential and then loosely by DFT, which in a few left the potential's cell as it was.", "In our tests the cohesive energies of 22 transition metals missed by 0.4 eV per atom on average, and a compound carries its elements' errors in proportion.", "The states at the Fermi level are averaged over about 0.1 eV.", "A label such as Ga1 counts that element's sites, in the structure's order.", "The formation energy is relative to hcp Sc (ferromagnetic in r²SCAN, unlike the real metal; the moments lower that metal by about 40 meV per Sc atom), fcc Rh and α-Ga."], "structure": {"cell": {"a": 6.618, "c": 4.097}, "sites": [["Sc", "3f", 0.4158, 0, 0], ["Rh", "1a", 0, 0, 0], ["Ga", "2d", "1/3", "2/3", 0.5], ["Ga", "3g", 0.7578, 0, 0.5]], "relaxed_in": "r²SCAN", "before_relaxation": {"source": "a guess, made by putting other elements into another crystal's structure, and relaxing or resizing it with learned potentials", "space_group": "P-62m", "cell": {"a": 6.616, "c": 4.077}, "sites": [["Sc", "3f", 0.4175, 0, 0], ["Rh", "1a", 0, 0, 0], ["Ga", "2d", "1/3", "2/3", 0.5], ["Ga", "3g", 0.7603, 0, 0.5]]}}, "values": {"formation_energy_eV_per_atom": -0.812, "energy_above_hull_meV_per_atom": 0, "cohesive_energy_eV_per_atom": 4.34, "band_gap_eV": 0.0, "states_at_fermi_level_per_eV_per_atom": 0.28, "unenhanced_sommerfeld_coefficient_mJ_per_K2_per_mol_of_atoms": 0.67, "density_g_per_cm3": 6.27, "volume_Å3_per_atom": 17.27, "magnetic_order": "none", "dimensions_of_bonding": 3, "is_polar": false, "nearest_neighbours_Å": {"Ga–Ga": 2.56, "Rh–Ga": 2.6, "Sc–Rh": 2.75}, "neighbours": {"Sc": "1 Rh at 2.75 Å, 10 Ga (4 at 2.86, 2 at 3.05 and 4 at 3.15 Å) and 4 Sc at 3.45 Å", "Rh": "6 Ga at 2.60 Å and 3 Sc at 2.75 Å", "Ga1": "3 Ga at 2.56 Å and 6 Sc at 2.86 Å", "Ga2": "4 Ga (2 at 2.56 and 2 at 2.78 Å), 2 Rh at 2.60 Å and 6 Sc (2 at 3.05 and 4 at 3.15 Å)"}, "lowest_mixture_of_other_formulas": [{"formula": "Sc2RhGa3", "space_group": "P6_3/mmc", "share_of_atoms": 0.667, "formation_energy_eV_per_atom": -0.812, "structure_is_from": "OQMD"}, {"formula": "ScGa2", "space_group": "Imma", "share_of_atoms": 0.333, "formation_energy_eV_per_atom": -0.624, "structure_is_from": "the Materials Project"}], "energy_above_that_mixture_meV_per_atom": -63}, "notes_on_the_results": {"notes": ["Learned potentials relaxed some other structures of this formula and put them higher, and DFT didn't calculate them. The nearest is in space group Amm2, and is estimated to lie about 70 meV per atom higher.", "The relaxed crystal is itself among the listed phases, one built by analogy with a form of Lu₃CoGa₅.", "No lower state came from starting with parallel spins."]}, "run_times": {"relaxation_and_ground_state": ["The learned potential PET-MAD, first guess at the structure, which DFT may not use (9 atoms): 13 s on 4 vCPUs (AMD EPYC).", "r²SCAN single point, 5 runs (9 atoms): from 9 s (243 k-points, light settings) to 16 s (243 k-points, spin-polarised, light settings) on 4 vCPUs, summing to 68 s.", "r²SCAN relaxation (9 atoms, 324 k-points, 4 steps): 17 s on 4 vCPUs (AMD EPYC).", "r²SCAN relaxation (9 atoms, 768 k-points, 4 steps): 11 s on 16 vCPUs (AMD EPYC).", "r²SCAN single point with band energies (9 atoms, 360 k-points, bands at 134 k-points): 32 s on 4 vCPUs (AMD EPYC).", "Together these used 12 vCPU-minutes."]}}